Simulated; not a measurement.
{"formula": "SrLaReN4", "space_group": "P2_1/m", "property": "spin–orbit splittings at the band edges", "method": {"name": "r²SCAN with spin–orbit coupling", "program": "dft", "known_error": "In our tests on 11 semiconductors with no atom heavier than tellurium, r²SCAN's split-off energies were typically 5% under the measured ones (in Carrier and Wei, arXiv:cond-mat/0403409), while its gaps are usually too narrow, and its spin splittings have had only one test against measurement (Sakano et al., arXiv:1205.3005)."}, "notes": ["The bands, and so the gap, were made self-consistent with spin–orbit coupling, with no atom moved.", "The crystal has an inversion, which with time reversal keeps every level twofold, so no band's spins are split.", "Coordinates of k are in the reciprocal axes of the conventional cell.", "The remaining notes are on the crystal's structure and ground state.", "The gap in r²SCAN is typically 20 to 30% too narrow, by our tests."], "structure": {"cell": {"a": 6.115, "b": 5.893, "c": 7.146, "beta": 107.37}, "sites": [["Sr", "2e", 0.2105, 0.25, 0.4273], ["La", "2e", 0.2886, 0.25, 0.9527], ["Re", "2e", 0.744, 0.25, 0.8058], ["N", "2e", 0.9204, 0.25, 0.0571], ["N", "2e", 0.9388, 0.25, 0.6576], ["N", "4f", 0.4469, 0.5069, 0.2341]], "relaxed_in": "r²SCAN", "starting_structure": "a calculated one from the Alexandria database"}, "values": {"r²SCAN_gap_without_the_coupling_eV": 2.61, "r²SCAN_gap_with_the_coupling_eV": 2.61, "valence_top_at": "near k = (0.5, 0.12, 0)", "conduction_bottom_at": "near k = (0.21, 0, −0.04)", "valence_spin_splitting_meV": 0, "valence_spin_splitting_coefficient_α_eV_Å": 0, "conduction_spin_splitting_meV": 0, "conduction_spin_splitting_coefficient_α_eV_Å": 0}, "ground_state": {"method": "r²SCAN", "program": "dft", "energy_above_hull_meV_per_atom": 0, "magnetic_order": "none"}, "notes_on_the_results": {"notes": ["Without the coupling, neither edge is a threefold level that lies clear of the other bands, so no split-off energy is given."]}, "run_times": {"this_property": ["r²SCAN+SOC single point with band energies (14 atoms, 40 k-points, with a search for the band edges over many further k-points): 15 s on 16 vCPUs (Intel Xeon)."]}}